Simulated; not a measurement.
{"series": "A radical breaks one of a surface atom's bonds (the etchant: Cl; the surface: Ge(100)-(2×1), with one F on each dimer atom; the site: 1; the atom's end groups at first: F; the atom that the radical attacks: the reacting one; the kind of bond: one to the solid; the earlier steps' gas: F₂)", "what_changes": "the number of earlier steps on that atom", "about": "These values are gathered from the members' own records, and the series may have further members that aren't given here. A pair of members is compared in the methods that have both. The methods disagree on it if two put it in opposite orders, each by more than any stated margin, and it's otherwise too close to tell if one is within that margin. Signs are counted likewise. A percentage is null where the mean size is within the margin. Agreement between methods doesn't show that they're right.", "quantities": [{"quantity": "the largest rise on the whole way from the reactants to the products, any desorption included, in eV", "methods_and_checks": [{"for": ["0, (*Ge)₂(*GeF)GeF, bond to *GeF (a dimer bond)"], "about": "Plane-wave PAW DFT on slabs in the DFT code, with no zero-point terms. A learned potential proposed the structures, r²SCAN+rVV10 converged them, and any other method is a single point on those. For five abstractions of H from silanes and germane by H or Br atoms in the gas, whose measured activation energies are 0.03 to 0.22 eV, r²SCAN+rVV10 and HSE06-D3(BJ) gave no barrier, and CCSD(T) on r²SCAN+rVV10's paths was 67% too low, so all missed our mark. The highest step of one atom's removal didn't predict the measured activation energies of eight whole etches of Si and SiO₂, and missed our mark. Three of those, all by halogens or their atoms, had a stage for which no path to a stable product was found, and the other five were off by 0.8 eV on average (about 80%). RPBE has no dispersion term, so can put a state that dispersion binds, as it does a large adsorbed molecule, far too high. The methods' agreement is therefore also counted without it. A value “on a cluster” is a hybrid's on the slab, corrected to the named method on a cluster that is cut from it, and so isn't independent of that hybrid's."}, {"for": ["1, (*Ge)₂GeF₂, bond to *Ge (a back bond)", "2, (*Ge)GeF₃, bond to *Ge (a back bond)"], "about": "Plane-wave PAW DFT on slabs in the DFT code, with no zero-point terms. A learned potential proposed the structures, r²SCAN+rVV10 converged them, and any other method is a single point on those. For five abstractions of H from silanes and germane by H or Br atoms in the gas, whose measured activation energies are 0.03 to 0.22 eV, r²SCAN+rVV10 and HSE06-D3(BJ) gave no barrier, and CCSD(T) on r²SCAN+rVV10's paths was 67% too low, so all missed our mark. The highest step of one atom's removal didn't predict the measured activation energies of eight whole etches of Si and SiO₂, and missed our mark. Three of those, all by halogens or their atoms, had a stage for which no path to a stable product was found, and the other five were off by 0.8 eV on average (about 80%). RPBE has no dispersion term, so can put a state that dispersion binds, as it does a large adsorbed molecule, far too high. The methods' agreement is therefore also counted without it."}], "members": [{"member": "0, (*Ge)₂(*GeF)GeF, bond to *GeF (a dimer bond)", "note": "No saddle was found. Its own record lists a doubt. Its path was found by leading the etchant in along one line, and a free one may react elsewhere first.", "r²SCAN+rVV10": 0.0}, {"member": "1, (*Ge)₂GeF₂, bond to *Ge (a back bond)", "note": "No saddle was found. Its own record lists a doubt. One of its states has partly filled levels, and so no true spin state. Its path was found by leading the etchant in along one line, and a free one may react elsewhere first.", "r²SCAN+rVV10": 0.0}, {"member": "2, (*Ge)GeF₃, bond to *Ge (a back bond)", "note": "No path was found. A search for the etchant's first reaction there has a record of its own. Earlier steps left its group in a pit, and the value includes the relief of any strain there. In r²SCAN+rVV10 a rough line to a product, with no converged saddle, rose by 0.25 eV, before any desorption."}]}, {"quantity": "the reaction energy, in eV", "methods_and_checks": [{"for": ["0, (*Ge)₂(*GeF)GeF, bond to *GeF (a dimer bond)"], "about": "Plane-wave PAW DFT on slabs in the DFT code, with no zero-point terms. A learned potential proposed the structures, r²SCAN+rVV10 converged them, and any other method is a single point on those. For five abstractions of H from silanes and germane by H or Br atoms in the gas, whose measured activation energies are 0.03 to 0.22 eV, r²SCAN+rVV10 and HSE06-D3(BJ) gave no barrier, and CCSD(T) on r²SCAN+rVV10's paths was 67% too low, so all missed our mark. The highest step of one atom's removal didn't predict the measured activation energies of eight whole etches of Si and SiO₂, and missed our mark. Three of those, all by halogens or their atoms, had a stage for which no path to a stable product was found, and the other five were off by 0.8 eV on average (about 80%). RPBE has no dispersion term, so can put a state that dispersion binds, as it does a large adsorbed molecule, far too high. The methods' agreement is therefore also counted without it. A value “on a cluster” is a hybrid's on the slab, corrected to the named method on a cluster that is cut from it, and so isn't independent of that hybrid's."}, {"for": ["1, (*Ge)₂GeF₂, bond to *Ge (a back bond)", "2, (*Ge)GeF₃, bond to *Ge (a back bond)"], "about": "Plane-wave PAW DFT on slabs in the DFT code, with no zero-point terms. A learned potential proposed the structures, r²SCAN+rVV10 converged them, and any other method is a single point on those. For five abstractions of H from silanes and germane by H or Br atoms in the gas, whose measured activation energies are 0.03 to 0.22 eV, r²SCAN+rVV10 and HSE06-D3(BJ) gave no barrier, and CCSD(T) on r²SCAN+rVV10's paths was 67% too low, so all missed our mark. The highest step of one atom's removal didn't predict the measured activation energies of eight whole etches of Si and SiO₂, and missed our mark. Three of those, all by halogens or their atoms, had a stage for which no path to a stable product was found, and the other five were off by 0.8 eV on average (about 80%). RPBE has no dispersion term, so can put a state that dispersion binds, as it does a large adsorbed molecule, far too high. The methods' agreement is therefore also counted without it."}], "members": [{"member": "0, (*Ge)₂(*GeF)GeF, bond to *GeF (a dimer bond)", "note": "Its own record lists a doubt.", "r²SCAN+rVV10": -2.55, "HSE06-D3(BJ)": -2.4, "rev-vdW-DF2": -2.53, "RPBE": -1.87, "ωB97M-V on a cluster": -2.46}, {"member": "1, (*Ge)₂GeF₂, bond to *Ge (a back bond)", "note": "Its own record lists a doubt. One of its states has partly filled levels, and so no true spin state. It's to the lowest product found. The path's own is -1.78 eV in r²SCAN+rVV10.", "r²SCAN+rVV10": -1.86, "HSE06-D3(BJ)": -1.61, "rev-vdW-DF2": -2.04, "RPBE": -1.65}, {"member": "2, (*Ge)GeF₃, bond to *Ge (a back bond)", "note": "Its own record lists a doubt. A search for the etchant's first reaction there has a record of its own. Earlier steps left its group in a pit, and the value includes the relief of any strain there.", "r²SCAN+rVV10": -1.45, "HSE06-D3(BJ)": -1.57, "rev-vdW-DF2": -1.7, "RPBE": -2.6}], "agreement": {"margin": 0.03, "all methods but RPBE and ωB97M-V on a cluster": {"on_each_member's_sign": {"agree": 3, "disagree": 0}, "on_each_pair's_order": {"agree": 3, "disagree": 0}}, "all methods": {"on_each_member's_sign": {"agree": 3, "disagree": 0}, "on_each_pair's_order": {"agree": 1, "disagree": 2}}, "HSE06-D3(BJ) against r²SCAN+rVV10": {"on_each_member's_sign": {"agree": 3, "disagree": 0}, "on_each_pair's_order": {"agree": 3, "disagree": 0}, "mean_difference": 0.0933, "mean_absolute_difference_as_percent_of_the_mean_size": 8.9, "mean_absolute_difference_in_changes_between_members_as_percent_of_their_mean_size": 33.6}, "rev-vdW-DF2 against r²SCAN+rVV10": {"on_each_member's_sign": {"agree": 3, "disagree": 0}, "on_each_pair's_order": {"agree": 3, "disagree": 0}, "mean_difference": -0.137, "mean_absolute_difference_as_percent_of_the_mean_size": 7.7, "mean_absolute_difference_in_changes_between_members_as_percent_of_their_mean_size": 24.5}, "RPBE against r²SCAN+rVV10": {"on_each_member's_sign": {"agree": 3, "disagree": 0}, "on_each_pair's_order": {"agree": 1, "disagree": 2}, "mean_difference": -0.0867, "mean_absolute_difference_as_percent_of_the_mean_size": 34.8, "mean_absolute_difference_in_changes_between_members_as_percent_of_their_mean_size": 166.4}}}]}